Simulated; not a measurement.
{"formula": "Co7Sb2O12", "space_group": "C2", "property": "effective masses", "method": {"name": "r²SCAN+U without spin–orbit coupling or phonons, as the bare bands' conductivity masses, averaged over each edge's carriers at 300 K", "program": "The DFT code and BoltzTraP2 26.3.1"}, "notes": ["A carrier's mass is the harmonic mean over directions.", "The distance to the next band is the least at one k-point, among the states within 0.1 eV of the edge.", "A density-of-states mass is that of one band with both spins which would hold as many carriers.", "The moments are held in their order, which a real crystal may have lost at 300 K. Another order, even of nearly the same energy, can halve or double a heavy mass.", "Values are capped at 50 mₑ. A heavier mass is only rough, and the interpolation's noise can make it far too light.", "These masses can depend strongly on the U, and with the same U two codes differed by a quarter in one of our tests. Real carriers in such a crystal may hop as small polarons, which are left out.", "The remaining notes are on the crystal's structure and ground state.", "In our tests on oxides, the gap in r²SCAN with a U missed measured ones by 0.5 eV on average, and was about as often too wide as too narrow.", "r²SCAN+U can choose the wrong magnetic order, or give one to a crystal that really has none."], "caution": "Some of these results are doubtful; see the notes after them.", "structure": {"cell": {"a": 10.448, "b": 6.099, "c": 15.001, "beta": 90.26}, "sites": [["Co", "2a", 0, 0, 0], ["Co", "2b", 0, 0.4791, 0.5], ["Co", "4c", 0.0042, 0.5038, 0.1302], ["Co", "4c", 0.0838, 0.2469, 0.339], ["Co", "4c", 0.1584, 0.0043, 0.5415], ["Co", "4c", 0.1618, 0.4924, 0.6614], ["Co", "4c", 0.1685, 0.9866, 0.8015], ["Co", "4c", 0.2495, 0.249, 0.9996], ["Sb", "4c", 0.0856, 0.741, 0.3387], ["Sb", "4c", 0.1701, 0.0031, 0.1656], ["O", "4c", 0.0075, 0.511, 0.2637], ["O", "4c", 0.0171, 0.9813, 0.2526], ["O", "4c", 0.0686, 0.7358, 0.5874], ["O", "4c", 0.0755, 0.2613, 0.587], ["O", "4c", 0.0891, 0.2277, 0.0903], ["O", "4c", 0.0923, 0.7752, 0.0891], ["O", "4c", 0.1627, 0.5064, 0.4107], ["O", "4c", 0.1655, 0.9813, 0.4067], ["O", "4c", 0.1676, 0.9981, 0.9287], ["O", "4c", 0.1775, 0.4969, 0.9105], ["O", "4c", 0.2381, 0.7629, 0.2517], ["O", "4c", 0.2436, 0.2188, 0.2503]], "relaxed_in": "r²SCAN+U (U = 2.3 eV on Co)", "starting_structure": "a calculated one from the Materials Project"}, "values": {"electron_mass_mₑ": 0.39, "electron_masses_by_direction_mₑ": {"along b": 0.38, "at 20° from [10−1]": 0.39, "along [101]": 0.41}, "electron_density_of_states_mass_mₑ": 0.34, "effective_density_of_conduction_states_at_300_K_per_cm3": 5e+18, "conduction_bottom_at": "Γ", "distance_to_the_next_conduction_band_of_its_spin_eV": 0.55, "distance_to_the_conduction_bottom_of_the_other_spin_eV": 0.01, "hole_mass_mₑ": 3.9, "hole_masses_by_direction_mₑ": {"along a": 2.3, "along b": 2.9, "along c": "over 50"}, "hole_density_of_states_mass_mₑ": 3.3, "effective_density_of_valence_states_at_300_K_per_cm3": 1.5e+20, "valence_top_at": "Γ", "distance_to_the_next_valence_band_of_its_spin_eV": 0.0, "distance_to_the_valence_top_of_the_other_spin_eV": 0.46}, "ground_state": {"method": "r²SCAN+U", "program": "dft", "energy_above_hull_meV_per_atom": 0, "magnetic_order": "ferrimagnetic"}, "notes_on_the_results": {"notes": ["Holes, whose edge lies at Γ: 2.33 mₑ along a, 2.93 along b and 130 along c, with a harmonic mean of 3.85. Their density-of-states mass, that of one band with both spins which would hold as many carriers as all their valleys do, is 3.28 mₑ. At the edge's own wavevector, the next band of its spin lies 0.01 eV lower. Among the states within 0.1 eV of the edge, that vertical distance falls to zero. The other spin's edge lies about 0.46 eV lower.", "The gap of these bands, 1.20 eV, is well under HSE06's, 2.14, but HSE06 can overstate the gaps of such compounds, so either may be the nearer."], "on_the_method": {"known_error": "We have no test on magnets or on bands as narrow as its holes', whose masses depend strongly on the functional and the U, and whose real carriers often hop as small polarons."}}, "run_times": {"this_property": ["r²SCAN+U single point with band energies, 9 runs (42 atoms, 72 k-points, spin-polarised): from 2.0 min (bands at 91 k-points) to 10 min (bands at 160 k-points) on 16 vCPUs, summing to 46 min.", "BoltzTraP2, band interpolation and Boltzmann transport (42 atoms, 11 bands, 612 irreducible k-points): 17 s on 4 vCPUs (AMD EPYC).", "Together these used 12 vCPU-hours."]}}